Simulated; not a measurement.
{"formula": "Ta4W3Pt", "space_group": "Pmmm", "property": "optical response and colour of a metal", "method": {"name": "r²SCAN", "program": "dft", "known_error": "In our tests on 21 metals, its reflectance near 633 nm missed the measured one by 4 percentage points in the median, but by 19 to 28 in copper, TiN and AuAl₂, and in an earlier test by 38 in VN."}, "notes": ["The spectrum is that of independent particles, without local fields or spin–orbit coupling. The free electrons' damping isn't calculated, but taken as 0.1 eV. The transitions between bands are smeared by 0.1 eV, and their lifetimes, which would smooth peaks and dips, are left out.", "A reflectance is a flat surface's at normal incidence, and the colour is that of its mirror reflection in daylight. They and ε are means over polarisations. The film is free-standing and has that mean ε, and the sunlight is AM1.5G. The sphere is far smaller than the wavelength, and a value for a range is a mean over photon energy.", "The lowest plasmon is taken as the first energy at which ε₁ rises through zero with an ε₂ under 2, or under 5 if that zero is sharp. The strongest peak of energy loss can lie far higher. Over 8 eV ε₁ often grazes zero, so the plasmon can be many eV wide, and another zero could have counted. Its energy hasn't been tested against measurement."], "structure": {"cell": {"a": 3.266, "b": 4.553, "c": 9.01}, "sites": [["Ta", "1a", 0, 0, 0], ["Ta", "1c", 0, 0, 0.5], ["Ta", "2r", 0, 0.5, 0.2461], ["W", "1f", 0.5, 0.5, 0], ["W", "2s", 0.5, 0, 0.2558], ["Pt", "1h", 0.5, 0.5, 0.5]], "relaxed_in": "r²SCAN", "starting_structure": "a calculated one from the Alexandria database"}, "values": {"unscreened_plasma_energy_of_free_electrons_eV": 4.56, "least_unscreened_plasma_energy_over_polarisations_eV": 4.33, "polarisation_of_plasmon_and_onset": "none, as they are those of the mean ε", "lowest_plasmon_eV": 23.63, "interband_onset_eV": null, "reflectance_percent": {"450 nm": 53, "550 nm": 62, "633 nm": 65, "650 nm": 65}, "permittivity_at_633_nm": {"ε1": -7.3, "ε2": 32}, "interband_ε2": {"0.5 eV": 75, "0.75 eV": 53, "1 eV": 48, "1.25 eV": 47, "1.5 eV": 44, "2 eV": 30, "3 eV": 15, "5 eV": 17}, "plasmonic_quality_−ε1/ε2_at_633_nm": 0.23, "colour_CIELAB": {"L*": 83, "a*": 0, "b*": 7, "C*": 7}, "sunlight_absorbed_by_an_opaque_piece_percent": 36, "daylight_through_a_10_nm_film_percent": 16, "width_of_hyperbolic_range_eV": 0.0, "absorption_of_a_small_sphere_in_water_um2_per_um3": {"400 to 700 nm": 13, "700 to 1350 nm": 3.2}, "mean_interband_ε2_from_800_to_2500_nm": 51}, "ground_state": {"method": "r²SCAN", "program": "dft", "energy_above_hull_meV_per_atom": 50, "magnetic_order": "none"}, "notes_on_the_results": {"notes": ["The free electrons' plasma energy is 4.56 eV (4.7 along a, 4.3 along b and 4.6 along c). The mean ε₁ first rises through zero at 0.91 eV, but with an ε₂ of 51 that is too damped to count as a plasmon. The lowest zero that is sharp, or has little loss, is the plasmon at 23.63 eV.", "The mean ε₂ of the transitions between bands is already over 1 at 0.3 eV, the lowest energy that is looked at, so no onset is given. A clear window, in which it stays under 1 just above the plasmon, is looked for only where the plasmon lies under 5 eV.", "At 633 nm, depending on the polarisation, it reflects 66% along a, 67% along b and 62% along c, a contrast of 5 points.", "The absorption of a small sphere of it in water has no strong, clear peak between 0.5 and 5 eV, but rises to 30 μm² per μm³ by 5 eV. The sphere's plasmon needs ε₁ near −3.5 and a small ε₂.", "From 2.73 eV to 3.45 eV, ε₁ is negative for one polarisation and positive for another, and that is the widest of several such stretches. But to count as hyperbolic it has to be larger in size than ε₂ in both, and no such range is 0.05 eV wide. Within that stretch it comes nearest at 3.08 eV, where ε is −2.0 + 15i along a, 2.1 + 16i along b and 1.0 + 15i along c."]}, "run_times": {"this_property": ["r²SCAN single point with independent-particle optics (8 atoms, 440 k-points, 220-point k-mesh for the optics, 139 bands, k·p interpolation between the k-points): 2.0 min on 4 vCPUs (AMD EPYC)."]}}